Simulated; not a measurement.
{"formula": "Ca3(PO4)2", "space_group": "Amm2", "property": "band gap under pressure", "method": {"name": "r²SCAN, from cells of slightly less and more volume with the shape and atoms relaxed, at 0 K", "program": "dft", "known_error": "In our tests of r²SCAN on nine mostly stiff crystals without moments, the gap's dE/d ln V was on average 1.0 eV from the measured one and its dE/dP 7 meV per GPa, though a soft crystal's error per GPa can be many times that."}, "notes": ["The remaining notes are on the crystal's structure and ground state.", "The gap in r²SCAN is typically 20 to 30% too narrow, by our tests."], "caution": "Some of these results are doubtful; see the notes after them.", "values": {"gap_slope_with_pressure_meV_per_GPa": 46.8, "gap_slope_with_log_volume_eV": -4.05, "least_direct_gap_slope_with_log_volume_eV": -4.19, "hydrostatic_bulk_modulus_GPa": 86.7}, "measured": ["Measured on Ca3(PO4)2 (R-3m): bulk modulus 100.2 GPa (powder, 300 K, synchrotron XRD in diamond-anvil cell to 40 GPa)."], "structure": {"cell": {"a": 7.159, "b": 5.564, "c": 8.806}, "sites": [["Ca", "2a", 0, 0, 0], ["Ca", "4c", 0.2716, 0, 0.3161], ["P", "2a", 0, 0, 0.6576], ["P", "2b", 0.5, 0, 0.9564], ["O", "4c", 0.1726, 0, 0.5592], ["O", "4c", 0.3193, 0, 0.0534], ["O", "4d", 0, 0.2262, 0.7657], ["O", "4e", 0.5, 0.2263, 0.8559]], "relaxed_in": "r²SCAN", "starting_structure": "a calculated one from the Materials Project"}, "ground_state": {"method": "r²SCAN", "program": "dft", "energy_above_hull_meV_per_atom": 89, "band_gap_eV": 5.3, "magnetic_order": "none"}, "notes_on_the_results": {"notes": ["With 2% less and more volume (steps of 0.02 in ln V), and the shape and atoms relaxed, the pressure changes by +1.81 and −1.65 GPa, which is a bulk modulus of 86.7 GPa. Each 1% of volume changes a by 0.31%, b by 0.34% and c by 0.35%.", "The r²SCAN gap changes by +78 meV when squeezed and by −85 meV when stretched, so dE/d ln V is −4.05 eV and dE/dP is 46.8 meV per GPa.", "The least direct gap changes by +80 meV when squeezed and by −87 meV when stretched, so its dE/d ln V is −4.19 eV and its dE/dP is 48.3 meV per GPa.", "Its elastic constants didn't settle whether the structure is mechanically stable, and these results are for it with its symmetry kept.", "The remaining notes are on the crystal's structure and ground state.", "The crystal's relaxation began in space group C2 with 13 atoms in the primitive cell, and ended within 0.03 Å of the higher symmetry of space group Amm2.", "The crystal lies 89 meV per atom above another structure of this formula, one from the Materials Project in space group R3.", "Another structure of this formula, a measured one (COD 9005865) in space group R-3m, lies 75 meV per atom below the crystal."]}, "run_times": {"this_property": ["r²SCAN relaxation in a fixed cell, 9 runs (13 atoms, 245 k-points): from 10 s (4 steps) to 32 s (6 steps) on 16 vCPUs, summing to 3.3 min.", "r²SCAN single point with band energies, 3 runs (13 atoms): from 25 s (48 k-points, bands at 46 k-points) to 30 s (60 k-points, bands at 54 k-points) on 4 vCPUs (Intel Xeon), summing to 82 s.", "Together these used 58 vCPU-minutes."]}}